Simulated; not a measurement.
{"formula": "La2Ir", "space_group": "P-3m1", "property": "electric field gradients and quadrupole couplings", "method": {"name": "r²SCAN+rVV10", "program": "dft", "known_error": "These runs use's own PAW data, which differ from the ground state's."}, "notes": ["The gradients are for atoms at rest. Vzz is the tensor's principal value of largest size. A coupling is the size of eQVzz/h, for the isotope's tabulated quadrupole moment Q (Stone, IAEA, INDC(NDS)-0833, 2021).", "Spin–orbit coupling is left out, which can move the gradients at and beside Ir. In our tests it moved some heavy elements' by next to nothing, and Bi's in Bi₂Se₃ by over half."], "caution": "Some of these results are doubtful; see the notes after them.", "structure": {"cell": {"a": 4.227, "c": 6.684}, "sites": [["La", "2d", "1/3", "2/3", 0.223], ["Ir", "1a", 0, 0, 0]], "relaxed_in": "r²SCAN+rVV10", "starting_structure": "a calculated one from the Alexandria database"}, "values": {"sites": {"La": {"Vzz_1e21_V_per_m2": 2.55, "asymmetry": 0.0, "isotope": "139La", "quadrupole_coupling_size_MHz": 12.7, "highest_NQR_line_MHz": 2.72}, "Ir": {"Vzz_1e21_V_per_m2": -2.16, "asymmetry": 0.0, "Vzz_axis": "along c", "isotope": "191Ir", "quadrupole_coupling_size_MHz": 42.7, "highest_NQR_line_MHz": 21.3}}}, "ground_state": {"method": "r²SCAN+rVV10", "program": "dft", "energy_above_hull_meV_per_atom": 53, "magnetic_order": "none"}, "notes_on_the_results": {"notes": ["By Löwdin's projections in the DFT code, Ir's d orbitals hold 8.11 electrons, and dxy + dx²−y² − (dxz + dyz)/2 − dz² is −0.03, with z along the axis of Vzz. These counts move charge from anions to cations, so they compare only between sites with like neighbours, and to about 0.03 electron. A positive imbalance makes Vzz more positive, but uneven p orbitals, which aren't counted, often outweigh it.", "The gradient at Ir is less sure than the known error says.", "At La, a coarser mesh of k-points may change the gradient by up to a quarter, or by 0.04 × 10²¹ V/m² where it is small.", "The remaining notes are on the crystal's structure and ground state.", "Another structure of this formula, one from Alexandria in space group Pnma, lies 26 meV per atom below the crystal."]}, "run_times": {"this_property": ["r²SCAN+rVV10 single point with electric field gradients (3 atoms, 12,348 k-points): 2.8 min on 4 vCPUs (Intel Xeon).", "r²SCAN+rVV10 single point with electric field gradients on a coarser k-mesh as a check (3 atoms, 4,356 k-points): 36 s on 4 vCPUs (Intel Xeon).", "r²SCAN+rVV10 single point (3 atoms, 2,430 k-points): 17 s on 4 vCPUs (AMD EPYC).", "Together these used 15 vCPU-minutes."]}}